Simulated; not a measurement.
{"formula": "Li3AlN2", "space_group": "Ia-3", "property": "point defect", "of": {"defect": "Li on Al's site"}, "method": {"name": "r²SCAN supercell at one k-point, searched from several starting structures in PBEsol, corrected for its size, and set against HSE06's band edges", "program": "VASP 6.6.1, with our DFT code for the band edges and the permittivity, and pydefect 0.10.1 for the correction", "known_error": "This sort of defect wasn't checked systematically, but donors' levels deeper than 0.1 eV were 0.4 eV from measured ones on average, and anion vacancies' 0.6 eV, and localised holes were up to 0.8 eV too deep; formation energies were 0.5 eV off for Schottky and Frenkel pairs, nearly all in halides, and a like calculation of neutral oxygen vacancies was 0.8 eV off."}, "notes": ["Aligned by the mean electrostatic potential, HSE06's valence-band top lies 0.64 eV below r²SCAN's, and its conduction-band bottom 0.07 eV below r²SCAN's, whose gap is 3.57 eV with the supercell's settings. Unless it is said below, a deep level stays put while those edges move, so its depth changes by that edge's shift.", "The remaining notes are on the crystal's structure and ground state.", "The gap in r²SCAN is typically 20 to 30% too narrow, by our tests."], "caution": "Some of these results are doubtful; see the notes after them.", "values": {"host_band_gap_eV": 4.15, "stable_charges": null, "transition_levels": [{"charges": "+2/0", "above_valence_band_eV": null, "below_conduction_band_eV": null}, {"charges": "0/-1", "above_valence_band_eV": null, "below_conduction_band_eV": null}, {"charges": "-1/-2", "above_valence_band_eV": 1.88, "below_conduction_band_eV": 2.27, "kind": "hole localised at the defect"}], "formation_energy_with_fermi_level_at_valence_band_top_eV": {"+2": null, "0": null, "-1": 3.83, "-2": 5.71}, "formation_energy_with_fermi_level_in_mid_gap_eV": 1.56, "growth_for_these_energies": {"favours_the_defect": "most", "chemical_potentials_from_elements_at_0_K_eV": {"Li": -0.25, "Al": -3.16}, "in_equilibrium_with": ["N₂ gas at 1000 K and 1 bar", "solid Li₃N from the Materials Project"]}, "opposite_growth": {"chemical_potentials_from_elements_at_0_K_eV": {"Li": 0.0, "Al": -0.55}, "in_equilibrium_with": ["elemental Li", "solid AlN from the Materials Project"], "adds_to_formation_energy_eV": 2.35}, "unpaired_electrons": {"+2": 0, "0": 2, "-1": 1, "-2": 0}, "capture_of_a_carrier": {"charge_before": -1, "captures": "electron", "zero_phonon_line_eV": 2.27, "relaxation_energy_eV": 0.59, "mean_phonon_energy_meV": 78, "huang_rhys_factor": 7.5, "classical_barrier_to_nonradiative_capture_eV": 1.21, "emission_peak_if_radiative_eV": 1.68, "emission_width_at_300_K_eV": 0.53}}, "structure": {"cell": {"a": 9.425}, "sites": [["Li", "48e", 0.1112, 0.1515, 0.3757], ["Al", "16c", 0.1154, 0.1154, 0.1154], ["N", "8a", 0, 0, 0], ["N", "24d", 0.217, 0, 0.25]], "relaxed_in": "r²SCAN", "starting_structure": "a measured one from the Crystallography Open Database"}, "ground_state": {"method": "r²SCAN", "program": "our DFT code", "energy_above_hull_meV_per_atom": 0, "magnetic_order": "none"}, "notes_on_the_results": {"notes": ["Charges from +4 to −2 were calculated, in a supercell of 96 atoms whose images lie 9.4 Å apart. There, at one mean-value k-point, away from Γ, VASP relaxed 26 defect structures with PBEsol, and then, with r²SCAN, the best at each charge that the defect held. A relaxation stops, often at its first step in the second functional, once it is predicted to gain under 4 meV more in the first or 8 meV in the second, and that gain is counted. One that runs out of steps may have up to 50 meV left. The size correction (after Kumagai and Oba) uses a static permittivity of 9.0.", "The level (0/−1) isn't settled, since if the localised hole comes out too deep, it comes out too near the valence band. The crossing (0/−2) doesn't depend on that, and lies 1.55 eV above the valence-band top. At the level (−1/−2) the hole is localised on a single N (one with 1 Al and 7 Li neighbours). Its energy is taken from the orbital that it empties, in the distorted cell with that orbital filled, since r²SCAN would spread it out, and moves with the valence-band top from r²SCAN to HSE06. It isn't clear whether one of its orbitals shifts with a band edge from r²SCAN to HSE06, which leaves its donor level unsettled.", "At a charge of −2, it has 4 N at 1.97 to 2.10 Å and 6 Li at 2.31 to 2.35 Å, where Al had 4 N at 1.88 to 1.93 Å and 6 Li at 2.48 to 2.52 Å. At a charge of 0, with two unpaired electrons and 67% of the atoms' spin on four N, it has 4 N at 1.90 to 2.11 Å, where Al had 4 N at 1.88 to 1.93 Å. At a charge of +3, with one unpaired electron and 68% of the atoms' spin on two N, it has 3 N at 1.84 to 1.96 Å and 1 Li at 2.08 Å, where Al had 4 N at 1.88 to 1.93 Å (of which 1 N is now 2.46 Å away), and lies 0.5 Å off the site, and one N atom has moved 2.1 Å off its site, and two N have formed a bond of 1.25 Å. At a charge of −1 the defect has the localised hole. 54% of its orbital is on one N, with 14% in all on two more N and 6% on one Li nearby. The first N's bond to Al, of 1.86 Å, lengthens by 0.05 Å, and its 7 bonds to Li, of 1.95 to 2.10 Å, lengthen by between 0.01 and 0.13 Å.", "At a charge of +4 it or the atoms near it can rearrange, but the best such structure that was found misses being stable by 0.31 eV where it comes nearest: it has 3 N at 1.78 to 2.06 Å, where Al had 4 N at 1.88 to 1.93 Å (of which 1 N is now 2.28 Å away), and lies 0.7 Å off the site, and one N atom has moved 2.1 Å off its site, and two N have formed a bond of 1.36 Å.", "At a charge of −1 the defect can capture an electron from the conduction-band bottom, which frees 2.27 eV. The atoms then move, by 0.8 amu^½ Å in mass-weighted distance, and give 0.59 eV to phonons, so the emission peaks at 1.68 eV. Of that relaxation, 0.23 eV is the correction for the cell's size, mostly for the ions' polarisation beyond it. The motion and its forces are only those within the cell. By the forces that set off that motion, the phonons' mean energy is 78 meV, and so the Huang–Rhys factor is 7.5. That makes the band 0.50 eV wide at half its height in the cold, and 0.53 eV at 300 K. The two states' parabolas cross 1.2 eV up, which is the classical barrier to capture without light. Any error in HSE06's gap passes into these energies. Stiff modes rule the phonons' mean energy, so the Huang–Rhys factor is a lower bound. In our tests in GaN, this method's emission peaks were 0.15 to 0.9 eV too low.", "The energy at a charge of +3 turns on whether one of its orbitals shifts with a band edge from r²SCAN to HSE06, so neither that nor its levels are settled. The closed shell at a charge of +2 came out unstable beside a stable open one, from whose structure it wasn't started. So a lower form or spin of it may have been missed, and its energy and levels aren't settled. Whether a charge more positive than +2 is stable isn't known, since that turns on an energy that this method can't give.", "These numbers aren't settled, and are only for information. The charges that came out stable are +3, 0, −1 and −2. With the Fermi level at the valence-band top, the formation energy came out at 2.18 eV at a charge of +4, 1.87 eV at +3, 2.48 eV at +2 and 2.61 eV at 0. Counted from the valence-band top, the runs put the level (+3/0) at 0.25 eV and the level (0/−1) at 1.22 eV.", "With the Fermi level at the valence-band top, the formation energy is 3.41 eV at a charge of +1. By these runs that charge is never stable.", "N₂ is taken as no richer than at 1000 K and 1 bar, and all else is at 0 K. With the Fermi level less than 1.30 eV below the conduction-band bottom its energy is below zero, so it would form until it had pushed the Fermi level back.", "Its structure at a charge of +2 isn't described here, and may differ by bonds that are broken or made. Each charge's spin was chosen at a k-point that splits degenerate levels, and in PBEsol unless another came close there, so a higher one may be the true one. Only the nearest neighbours are listed, so longer bonds may be left out. HSE06 often makes so wide a gap too narrow, by a few tenths of an eV or, in the widest, by over 2 eV, so levels may lie further from one edge or both than is given, and one just inside the true gap may be missed. The edges' error also passes into the formation energies of charged states, and of those with a shallow or localised carrier."]}, "run_times": {"this_property": ["Our DFT code, r²SCAN single point (48 atoms, 3×3×3 k-mesh): 11 s on 4 vCPUs (Intel Xeon Platinum 8488C).", "Our DFT code, HSE06 single point with band energies (48 atoms, 3×3×3 k-mesh, bands at 2 k-points): 88 s on 16 vCPUs (Intel Xeon).", "Our DFT code, r²SCAN single point with band energies (48 atoms, 4×4×4 k-mesh, bands at 4 k-points): 7 s on 16 vCPUs (Intel Xeon).", "Our DFT code, r²SCAN DFPT Γ-point phonons, permittivity and Born charges with their ground state (48 atoms, 3×3×3 k-mesh, further k-points of its own for the field's response): 2.5 min on 4 vCPUs (Intel Xeon 6975P-C).", "pydefect, finite-size charge corrections, 32 runs: 1 to 6 s each on 4 vCPUs, summing to 71 s.", "Its runs, timed or not, include those on the perfect crystal, and any on an element, but not those behind its hull of competing phases."]}}